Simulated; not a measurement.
{"formula": "CrTeCl", "space_group": "P3m1", "property": "magnetic ground state among collinear orders", "method": {"name": "r²SCAN+rVV10", "program": "dft", "known_error": "On insulators without a U in our tests, it told rightly whether a magnet has a net moment or is an antiferromagnet in 124 of 135, missed measured ordered moments by 0.4 μB on average, and gave an order to 9 of 22 that really have none. Its competing phases and elements may have used any of our builds. Put on one zero, their energies agreed within 0.13 meV per atom in nine of ten, but about one magnetic run in fifty ended in another state."}, "notes": ["The moments are spins alone, and a site's is that within a sphere whose radius is about 0.4 of its atom's shortest bond.", "A label such as Cr2 counts that element's sites, in the structure's order.", "The values with spin–orbit coupling rest on a further run, with no atom moved and the spins started along c. All the others leave it out.", "Without a U, the gap in r²SCAN+rVV10 of a compound with moments on an open d shell can be several times too narrow.", "With spin–orbit coupling a gap in r²SCAN+rVV10 is usually too narrow, so it needn't be nearer the real one than the gap without."], "caution": "Some of these results are doubtful; see the notes after them.", "values": {"magnetic_order": "antiferromagnetic", "kind_of_order_is_decided_in_this_method": true, "net_moment_μB_per_formula_unit": 0.0, "site_moments_μB": {"Cr2": [3.09, -3.09], "Cr1": [3.09, -3.09], "Te1": [0.23, -0.23], "Te2": [0.23, -0.23]}, "with_spin_orbit": {"sizes_of_spin_moments_μB": {"Cr": 3.1, "Te": 0.23}}, "without_it_on_the_same_k_points": {"sizes_of_spin_moments_μB": {"Cr": 3.09, "Te": 0.23}}, "list_of_orders": [{"order": "the ground state's order (spins opposed in none of the Cr2–Cr2 pairs at 3.69 Å, none of the Cr1–Cr1 pairs at 3.69 Å, none of the Cr1–Cr2 pairs at 6.08 Å, all at 7.08 Å and none at 7.11 Å)", "energy_meV_per_magnetic_atom": -1.0}, {"order": "spins opposed in none of the Cr2–Cr2 pairs at 3.69 Å, none of the Cr1–Cr1 pairs at 3.69 Å, all of the Cr1–Cr2 pairs at 6.08 Å, all at 7.08 Å and all at 7.11 Å", "energy_meV_per_magnetic_atom": -0.7}, {"order": "parallel spins", "energy_meV_per_magnetic_atom": 0}]}, "structure": {"cell": {"a": 3.694, "c": 12.424}, "sites": [["Cr", "1a", 0, 0, 0], ["Cr", "1b", "1/3", "2/3", 0.458], ["Te", "1a", 0, 0, 0.5865], ["Te", "1c", "2/3", "1/3", 0.8713], ["Cl", "1b", "1/3", "2/3", 0.1092], ["Cl", "1c", "2/3", "1/3", 0.3486]], "relaxed_in": "r²SCAN+rVV10", "starting_structure": "a calculated one from the Alexandria database"}, "ground_state": {"method": "r²SCAN+rVV10", "program": "dft", "energy_above_hull_meV_per_atom": 14}, "notes_on_the_results": {"notes": ["By their coarse meshes of k-points, the list's energies can be several meV off.", "The crystal's relaxation began in space group Cm with 6 atoms in the primitive cell, and ended within 0.03 Å of the higher symmetry of space group P3m1.", "Spins are parallel out to 6.40 Å, and opposed in all of the Cr1–Cr2 pairs at 7.06 Å and in none at 7.11 Å. The spins form (001) layers 5.7 to 6.7 Å apart, two up and two down.", "This is the lowest state found from 16 collinear starts. The list's distances and energies, per Cr, are from rougher runs with fewer k-points, on the structure relaxed from parallel spins. With the two compared states relaxed and with the full k-points, this state lies 1.0 meV per Cr below parallel spins. The list leaves out further states, from +0.3 up."]}}